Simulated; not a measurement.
{"formula": "Bi5CoFe4O15", "space_group": "P1", "property": "Bader charges", "method": {"name": "r²SCAN+U (U = 2.3 eV on Co and 2.5 eV on Fe), with Bader's analysis of the density", "program": "our DFT code", "known_error": "In our tests on over 100 crystals, our DFT code's and VASP's mean charges of an element differed by 0.01 e in the median, and by about 0.3 e at most, in perchlorates, where our DFT code's match a calculation with all the electrons."}, "notes": ["Sites are numbered by element in the order of the structure's list, and are given only where an element's atoms differ by 0.05 e or more.", "A Bader charge is not an oxidation state: in a salt it's usually smaller, and in an alloy it also counts how the atoms share the space.", "Our own script averages the atoms' charges, and gives any maximum of the density on a bond between two like atoms of a non-metal or metalloid to those atoms.", "The values leave out spin–orbit coupling.", "The remaining notes are on the crystal's structure and ground state.", "In our tests on oxides, the gap in r²SCAN with a U missed measured ones by 0.5 eV on average, and was about as often too wide as too narrow.", "With spin–orbit coupling a gap in r²SCAN+U is usually too narrow, so it needn't be nearer the real one than the gap without.", "r²SCAN+U can choose the wrong magnetic order, or give one to a crystal that really has none."], "caution": "The crystal's structure or ground state is in some doubt; see the notes after the results.", "structure": {"cell": {"a": 3.755, "b": 5.972, "c": 15.083, "alpha": 87.53, "beta": 88.56, "gamma": 88.5}, "sites": [["Bi", "1a", 0, 0, 0], ["Bi", "1a", -0.0006, 0.7978, 0.5982], ["Bi", "1a", -0.006, 0.4007, 0.7997], ["Bi", "1a", 0.0239, 0.1825, 0.404], ["Bi", "1a", -0.0008, 0.5988, 0.2014], ["Co", "1a", 0.5547, 0.7146, 0.423], ["Fe", "1a", 0.5499, 0.3222, 0.625], ["Fe", "1a", 0.5547, 0.1204, 0.2276], ["Fe", "1a", 0.553, 0.5205, 0.0267], ["Fe", "1a", 0.5512, 0.9208, 0.8259], ["O", "1a", 0.0485, 0.4031, 0.6536], ["O", "1a", 0.052, 0.1956, 0.257], ["O", "1a", 0.0517, 0.601, 0.0551], ["O", "1a", 0.0502, -0.0008, 0.8547], ["O", "1a", 0.0512, 0.8084, 0.4524], ["O", "1a", 0.5613, 0.3985, 0.1531], ["O", "1a", 0.5549, 0.6042, 0.5505], ["O", "1a", 0.5577, 0.2012, 0.7517], ["O", "1a", 0.5527, 0.0099, 0.3566], ["O", "1a", 0.5577, 0.8032, 0.9534], ["O", "1a", 0.5795, 0.4905, 0.3521], ["O", "1a", 0.5857, 0.2756, 0.9556], ["O", "1a", 0.5796, 0.077, 0.5547], ["O", "1a", 0.5842, 0.8708, 0.1591], ["O", "1a", 0.5801, 0.6726, 0.7565]], "relaxed_in": "r²SCAN+U (U = 2.3 eV on Co and 2.5 eV on Fe)", "starting_structure": "a calculated one from the Materials Project"}, "values": {"mean_charges_e": {"Bi": 1.94, "Co": 1.64, "Fe": 1.86, "O": -1.25}, "charges_of_unlike_sites_e": {"O1": -1.27, "O2": -1.27, "O3": -1.27, "O4": -1.27, "O5": -1.22, "O6": -1.27, "O7": -1.24, "O8": -1.27, "O9": -1.24, "O10": -1.27, "O11": -1.15, "O12": -1.26, "O13": -1.26, "O14": -1.26, "O15": -1.26}, "mean_basin_volumes_Å3": {"Bi": 19.1, "Co": 8.9, "Fe": 8.5, "O": 13.3}}, "ground_state": {"method": "r²SCAN+U", "program": "our DFT code", "energy_above_hull_meV_per_atom": 16, "magnetic_order": "antiferromagnetic"}, "notes_on_the_results": {"notes": ["The remaining notes are on the crystal's structure and ground state.", "The crystal's relaxation moved far from the starting structure.", "The ground state's band edges weren't searched for again with spin–orbit coupling, so its gap with that may be too wide."]}, "run_times": {"this_property": ["Our DFT code, r²SCAN+U single point with Bader charges (50 atoms, 60 k-points, spin-polarised): 4.2 min on 16 vCPUs (AMD EPYC)."]}}